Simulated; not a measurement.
{"step": "Al(CH3)3F* → Al(CH3)2F* + CH3*", "face": "RuAl(110)", "about": "Part of a network of reactions for the thermal atomic layer deposition of RuAl on itself. The slab was cut from the crystal at rev-vdW-DF2's lattice (a = 2.993 Å), and is 6.3 Å thick, with its lowest 50% of atoms held and Al and Ru outermost. In rev-vdW-DF2 its surface energy is 42% above that of the lowest face that was tried, (100), at chemical potentials midway between those of the film's equilibria with its two neighbouring solids. In rev-vdW-DF2's tests of this slab with Cl, CO and an adatom, a finer k-mesh than the energies' moved an energy of adsorption by up to 0.007 eV (0.4%), a wider cell (where the site was the same) by 0.01 eV (0.6%), and more held layers by 0.05 eV (2.7%), where the percentages are of those energies' mean size. The clean slab has no moment in rev-vdW-DF2, but r²SCAN+rVV10 has a magnetic state that is 1 meV an atom lower, which isn't used.", "method": "Plane-wave PAW DFT in our DFT code. rev-vdW-DF2 made the structures and vibrations, from starts that learned potentials proposed, and r²SCAN+rVV10, optB88-vdW and RPBE are single points on those structures. optB88-vdW is close kin to rev-vdW-DF2, so their agreement shows little, and RPBE has no dispersion, so it binds large fragments too weakly. A star marks what is adsorbed. Each fragment is alone in its cell on a clean face, where a film that grows is crowded and rough. Energies are electronic, with no zero-point energy unless they say so. The slab is Al32Ru32, with its lowest 32 atoms held, in a cell of 1.01 nm² by 25 Å, with a dipole correction. Its k-mesh is 2×2 shifted for structures and 3×3 for energies, which are extrapolated from a Gaussian smearing of 0.2 eV. Each energy had a search for lower electronic states. rev-vdW-DF2's also tested for a magnet, and the other methods have spin only where it found one. Wavenumbers are with the slab held still, so by the reduced mass the stretch of a bond to one of its atoms is too low, by up to about half where that atom is much the lighter. Reactants and products are each at their lowest found, and apart, from runs that aren't among those timed here. Atoms count as bonded within 1.22 times the sum of their covalent radii plus 0.1 Å, and hollows of different stacking aren't told apart.", "search": "The learned potential PET-MAD began 18 scans and 40 guesses with the bonds half made, and refined the lowest, which it also tried at 24 other places. Another learned potential climbed from 32 copies of the lowest tops. A second search began from a low pose of Al(CH3)3F* that DFT had relaxed, and DFT also tried pulling that apart. DFT tried 2 of the lowest paths, and a lower one may exist. Moves between sites and conformers are taken to be faster than the step. One calculator jumped between all these structures, which is the likely cause of any warning on its trajectory's energy.", "known_errors": ["Against 15 barriers of small molecules on Ru, Rh, Ir and NiAl, derived from measurements (three are those of functionals that match molecular beams, one of them RPBE), the mean absolute error was 0.41 eV (46% of the mean size) in rev-vdW-DF2, 0.50 (55%) in r²SCAN+rVV10, 0.35 (39%) in optB88-vdW and 0.16 (18%) in RPBE. On average rev-vdW-DF2 put the 7 from the gas 0.56 eV (77%) too low, the 5 splittings on the surface 0.29 eV (31%) too low and the 3 recombinations 0.28 eV (22%) too high. In rev-vdW-DF2, 29 differences between them of over 0.2 eV (0.87 on average) were 58% off, and 86% had the right sign. So rev-vdW-DF2 missed our pass mark (0.2 eV and 25%, with differences under 50% off and 85% right in sign). RPBE met it. Trends between faces are barely tested. No measured case had a halogen, a precursor or a large ligand, or was on Mo or a silicide.", "In all 26 whole reactions that were checked against tabulated enthalpies (of metal halides, carbonyls and RuO₄), all four methods put the way from the gaseous precursor to the film too far uphill, by a mean 1.6 to 1.9 eV a molecule (47% to 57% of the mean size). Their spread doesn't show this error, and how it's shared among the steps is unknown.", "A random 162 steps were searched again on PET-MAD alone, about three times as hard and from another seed. In rev-vdW-DF2 its top was over 0.1 eV lower (about 14% of a typical barrier) in 24, and that much higher in 11. Only 10 of the lower ones were converged saddles that lead to the products, and those were at most 0.5 eV lower.", "As a test of the program alone, VASP made r²SCAN+rVV10 single points on the same structures for 1099 steps of smaller fragments without spin. Its barriers differed from our DFT code's by a mean 0.004 eV (0.6% of their mean size), and by at most 0.03."], "outcome": "The top is a saddle that was converged on DFT's forces, with a negative curvature along its mode. DFT relaxations from its two sides gave the structures before and after it. Those could stop at 0.05 eV/Å, so either may be a shelf and no true minimum. The Al–C distance is already 2.62 Å in the minimum before this saddle, as such a bond is stretched in the reactant too.", "top_above_the_reactants_eV": {"rev-vdW-DF2": 0.08, "r²SCAN+rVV10": 0.12, "optB88-vdW": 0.08, "RPBE": 0.04, "range": "0.08 eV, of values near zero (0.04 eV without RPBE)"}, "reaction_energy_eV": {"rev-vdW-DF2": -1.06, "r²SCAN+rVV10": -1.14, "optB88-vdW": -0.97, "RPBE": -0.99, "range": "0.17 eV, 16% of their mean size (0.17 eV without RPBE)", "signs": "agree"}, "rates": {"about": "By transition-state theory, at kT/h over the highest in free energy of the top and the two sides, with no tunnelling, diffusion or count of equivalent paths. Where two fragments meet, a constant is per site, and is to be multiplied by both coverages. The adsorbate's atoms vibrate harmonically on a rigid slab, with imaginary modes and those under 50 cm⁻¹ raised to that, which understates the entropy of what is loosely bound.", "°C": [200, 300, 400], "forward": {"rev-vdW-DF2_zero_point_change_to_the_top_eV": 0.0, "rev-vdW-DF2_prefactor_over_the_top_at_300_°C_per_s": "1.3e+13", "log10_rate_constant_per_s": {"rev-vdW-DF2": [12.3, 12.4, 12.6], "r²SCAN+rVV10": [11.8, 12.1, 12.3], "optB88-vdW": [12.3, 12.5, 12.6], "RPBE": [12.7, 12.8, 12.9], "range": [0.9, 0.7, 0.6], "range_without_RPBE": [0.5, 0.4, 0.3]}}, "backward": {"rev-vdW-DF2_zero_point_change_to_the_top_eV": -0.01, "rev-vdW-DF2_prefactor_over_the_top_at_300_°C_per_s": "3.0e+13", "log10_rate_constant_per_s": {"rev-vdW-DF2": [1.3, 3.5, 5.0], "r²SCAN+rVV10": [0.0, 2.4, 4.0], "optB88-vdW": [2.3, 4.3, 5.6], "RPBE": [2.5, 4.4, 5.8], "range": [2.5, 2.0, 1.8], "range_without_RPBE": [2.3, 1.9, 1.6]}}}, "in_rev-vdW-DF2": {"apart": {"Al(CH3)3F*": "Al to 1 Al and 1 Ru; C to 2 Ru; H to 1 Ru; F to 1 Al", "Al(CH3)2F*": "Al to 2 Al and 2 Ru; C to 1 Ru; F to 1 Al", "CH3*": "C to 1 Al and 2 Ru"}, "along_the_path": {"before": {"eV_against_the_top_on_the_structures_mesh": -0.06, "parting_Al1–C2_Å": 2.62, "bonded": "Al to 1 Al and 1 Ru; C to 2 Ru; H to 1 Ru; F to 1 Al"}, "top": {"eV_against_the_top_on_the_structures_mesh": 0.0, "parting_Al1–C2_Å": 2.77, "bonded": "Al to 1 Al and 1 Ru; C to 2 Ru; H to 1 Ru; F to 1 Al"}, "after": {"eV_against_the_top_on_the_structures_mesh": -0.41, "parting_Al1–C2_Å": 3.08, "bonded": "Al to 2 Ru; C to 2 Ru; H to 1 Ru; F to 1 Ru"}}, "at_the_top": {"bonds_to_the_slab_Å": {"Al1–Ru(s)": [2.69], "Al1–Al(s)": [2.9], "C2–Ru(s)": [2.24, 2.34], "H5–Ru(s)": [1.84], "F14–Al(s)": [2.2]}, "own_bonds_Å": {"C2–H5": 1.19, "Al1–C6": 1.97, "Al1–C10": 2.0, "Al1–F14": 1.83}, "bader_charge_e": -0.53, "bader_charges_e": {"Al1": 2.23, "C2": -0.41, "C6": -0.69, "C10": -0.67, "F14": -0.92}, "work_function_eV": {"clean": 4.91, "with_it": 4.96}, "d_band_centre_of_the_bonded_atoms_when_clean_eV": -0.83, "largest_move_of_a_slab_atom_Å": 0.21, "wavenumbers_cm-1": "61i 35i 39 67 79 109 120 130 166 181 207 251 255 330 373 449 540 569 608 639 659 677 681 818 1161 1168 1223 1354 1370 1389 1393 1402 1514 2026 2836 2916 2919 2938 2974 2979 2989 3002", "structure_Å": "Al1 0.00 0.00 2.51; C2 0.51 2.64 1.85; H3 1.09 2.12 2.62; H4 -0.39 3.03 2.35; H5 1.16 3.64 1.83; C6 -1.47 0.52 3.72; H7 -1.79 -0.36 4.30; H8 -1.14 1.28 4.44; H9 -2.37 0.91 3.21; C10 1.85 -0.25 3.23; H11 2.39 -0.99 2.59; H12 1.82 -0.68 4.25; H13 2.49 0.65 3.28; F14 -0.28 -1.70 1.87; Al(s) 0.77 -1.21 0.00; Ru(s) -0.02 1.28 0.15; Ru(s) 1.64 3.60 0.04"}}, "notes_on_the_results": {"doubts": ["Al(CH3)3F* is 0.11 eV higher in rev-vdW-DF2 in the lowest pose found with no bond past the usual limit."]}, "run_times": ["a search for a fragment's poses with the learned potential PET-MAD (78 atoms): 993 s on 16 vCPUs (Intel Xeon).", "a search for a step's saddles with the learned potential PET-MAD, 2 runs (78 atoms): 1,177 to 1,331 s each on 16 vCPUs (AMD EPYC, Intel Xeon).", "rev-vdW-DF2 search for a saddle and its ends in our DFT code, with the learned potential PET-MAD choosing the steps, 3 runs (78 atoms): 282 to 8,871 s each on 16 vCPUs (AMD EPYC, Intel Xeon).", "rev-vdW-DF2 relaxation of a slab in our DFT code (64 atoms): 22 s on 16 vCPUs (AMD EPYC).", "rev-vdW-DF2 single point on a slab in our DFT code, with a search for lower electronic states, 3 runs (64 to 78 atoms): 15 to 697 s each on 16 vCPUs (AMD EPYC, Intel Xeon).", "r²SCAN+rVV10 single point on a slab in our DFT code, with a search for lower electronic states, 2 runs (64 to 78 atoms): 202 to 232 s each on 16 vCPUs (Intel Xeon).", "optB88-vdW single point on a slab in our DFT code, with a search for lower electronic states, 2 runs (64 to 78 atoms): 29 to 61 s each on 16 vCPUs (AMD EPYC, Intel Xeon).", "RPBE single point on a slab in our DFT code, with a search for lower electronic states, 2 runs (64 to 78 atoms): 23 to 24 s each on 16 vCPUs (AMD EPYC).", "searches for saddles and their ends with a learned potential, and not DFT (78 atoms): 24 s on one shared H100.", "rev-vdW-DF2 force constants of an adsorbate by finite differences in our DFT code, 3 runs (78 atoms): 274 to 478 s each on 16 vCPUs (AMD EPYC, Intel Xeon)."]}